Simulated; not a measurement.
{"material": "amorphous C₅₆B₃₀N₁₄ at 2.801 g/cm³", "nominal_atomic_percent": {"B": 30.0, "C": 56.0, "N": 14.0}, "how_its_cells_were_made": "Learned potentials (NEPs) cooled 6 melts of about 100 atoms (starting temperature 4600 to 5300 K) at 10 to 680 K/ps, at the stated density. Of several coolings of each, the amorphous one of lowest energy was annealed by the learned potential PET-MAD. The amorphous ones were 5 from NEP89. VASP, in r²SCAN+rVV10 without spin, then relaxed each glass's atoms at 0 K. Springs hindered gas molecules from forming while it was hot. The density is an input. So fast a quench leaves far more dangling bonds than a real film has, and the composition may really crystallise or unmix.", "remarks": ["Some of these results are doubtful; see the notes after them."], "cell": "Number 1 of 5. One cell's values scatter about the glass's.", "atoms_in_the_cell": {"B": 30, "C": 56, "N": 14}, "structure": {"method": "A learned potential's quench, last relaxed in r²SCAN+rVV10 by our DFT code.", "cubic_cell_side_angstrom": 8.91, "positions_angstrom": {"B": [[4.6, 8.26, 1.04], [6.4, 3.91, 0.66], [7.99, 7.93, 6.7], [2.97, 8.59, 3.35], [8.22, 5.3, 1.33], [8.34, 1.89, 4.5], [7.08, 6.0, 7.98], [5.35, 8.17, 4.15], [1.51, 1.87, 2.77], [8.46, 3.97, 8.22], [8.69, 2.84, 1.07], [5.15, 0.21, 6.56], [2.32, 2.35, 7.58], [3.73, 3.29, 1.04], [1.58, 0.84, 0.57], [0.46, 8.58, 3.8], [7.1, 8.71, 5.18], [4.78, 4.6, 7.32], [8.57, 1.21, 1.95], [1.9, 6.36, 3.73], [0.72, 4.32, 2.95], [1.43, 5.32, 0.19], [6.49, 0.4, 3.54], [4.87, 2.44, 8.02], [4.15, 6.44, 2.66], [3.92, 3.38, 5.61], [2.73, 7.78, 0.89], [3.69, 1.44, 3.92], [3.14, 4.27, 3.17], [1.49, 7.84, 5.66]], "C": [[8.58, 1.39, 7.58], [0.6, 1.76, 6.43], [5.35, 1.73, 6.79], [0.56, 6.26, 0.95], [6.26, 4.32, 4.45], [6.21, 8.01, 6.3], [5.7, 7.03, 1.04], [6.39, 1.35, 1.26], [7.87, 5.84, 5.68], [2.83, 1.28, 8.58], [2.35, 3.91, 7.67], [8.25, 6.72, 4.73], [0.9, 4.6, 7.74], [4.97, 0.91, 1.19], [2.4, 8.88, 6.56], [5.95, 5.45, 6.79], [1.73, 6.44, 6.31], [7.45, 8.46, 0.04], [4.05, 6.98, 6.19], [0.53, 7.5, 1.44], [2.69, 2.3, 5.34], [4.1, 0.02, 4.58], [7.33, 5.85, 2.58], [1.6, 2.98, 4.79], [8.15, 0.07, 7.8], [5.11, 3.91, 8.67], [5.63, 1.4, 2.61], [7.27, 8.31, 2.51], [6.7, 7.27, 8.88], [7.43, 0.29, 1.33], [0.72, 5.83, 7.02], [5.29, 3.17, 4.72], [4.85, 5.7, 1.38], [4.34, 3.56, 2.47], [8.65, 8.05, 5.17], [2.76, 4.47, 0.16], [5.97, 2.11, 5.55], [6.42, 7.07, 2.38], [7.11, 2.49, 0.65], [3.79, 8.47, 5.98], [8.25, 6.4, 7.01], [6.46, 4.78, 3.15], [3.07, 5.98, 6.31], [8.06, 2.52, 8.38], [8.67, 7.76, 2.68], [3.4, 4.54, 6.64], [5.42, 6.78, 6.35], [6.76, 5.02, 5.59], [5.57, 4.44, 2.06], [2.98, 8.89, 7.93], [7.01, 1.34, 4.89], [4.15, 4.86, 0.33], [4.05, 1.86, 0.36], [8.44, 6.43, 3.35], [4.81, 2.43, 3.35], [2.0, 1.41, 6.31]], "N": [[0.2, 1.26, 3.41], [7.47, 4.86, 0.05], [1.44, 8.39, 0.86], [3.58, 7.93, 8.67], [3.49, 7.73, 2.12], [0.72, 5.63, 3.5], [8.86, 4.03, 1.86], [2.67, 1.08, 2.96], [3.1, 5.64, 3.42], [1.76, 3.39, 3.45], [5.37, 7.01, 3.39], [0.87, 1.83, 1.34], [1.85, 7.84, 4.08], [0.38, 2.69, 5.37]]}}, "density": {"method": "It's an input.", "g_per_cm3": 2.8}, "pressure": {"method": "The static pressure at that density, in r²SCAN+rVV10 by our DFT code.", "known_error": "It was within 1.5 GPa of VASP's in 19 films. It depends on the quench, and isn't a prediction of a deposited film's stress.", "gpa": 9.1}, "thermal_conductivity": {"method": "Calculated by the harmonic theory of Allen and Feldman, in r²SCAN+rVV10 without spin, by our plane-wave PAW DFT code. That relaxed the cell's atoms again at its volume, to 0.003 eV/Å, and found its force constants by perturbation theory, at 500 eV and the k-point (¼, ¼, ¼). They were interpolated to 4×4×4 wavevectors. The long-ranged forces of the Born charges are left out in this cell, where the filled and empty levels at that k-point, which may be a defect's, lie within 0.5 eV, and the levels there are smeared by 0.05 eV. A mode's diffusivity sums its couplings to the others by the heat flux, and we gave that sum's delta function a Gaussian's standard deviation of 2.7 meV, which is four spacings of the lower half of the modes. The modes have Bose–Einstein statistics, and the structure is frozen at every temperature. Anharmonicity, the long free paths of sound waves, any electrons' heat and a film's interfaces are left out.", "known_error": "It failed its check, and can read far too low. For 17 films of silicon nitride, silicon and carbon at room temperature, it gave a median 0.7 of the measured value, and 0.4 to 1.0 for eight in ten. It told them apart no better than one constant does. Hydrogenated silicon came out at a third of the measured value, and a bulk diamond-like carbon at under a tenth. Three carbon films read 0.8 to 1.5 at room temperature, and 0.4 to 0.9 at 100 K.", "cautions": ["Some of these results are doubtful; see the notes after them."], "at_300_k_w_per_m_k": 1.87, "along_x_y_and_z_at_300_k_w_per_m_k": [1.95, 2.12, 1.53], "by_temperature_w_per_m_k": {"100 K": 0.443, "150 K": 0.838, "200 K": 1.23, "250 K": 1.58, "300 K": 1.87, "400 K": 2.3, "500 K": 2.58, "600 K": 2.76}, "notes_on_the_results": {"cautions": ["In this cell, halving or doubling the Gaussian changes the value at 300 K by 10%.", "In this cell, halving or doubling the Gaussian changes the value at 100 K by 33%."]}}, "notes_on_the_results": {"remarks": ["1 of the 6 melts ended with crystallites or stacked layers, and is left out."]}, "run_times": ["r²SCAN+rVV10 relaxation, perturbation theory and Allen–Feldman sums in our DFT code (100 atoms): 257 s on 16 vCPUs (AMD EPYC)."]}